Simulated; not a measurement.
{"formula": "Ca6ZrS8", "space_group": "Fm-3m", "property": "lattice thermal conductivity", "of": {"temperature_K": 600}, "method": {"name": "the phonons' Boltzmann equation with three-phonon, four-phonon and isotope scattering, and wave-like tunnelling between branches, on forces from r²SCAN", "program": "The DFT code, phono3py 4.13 and FourPhonon 1.3, with our own scripts for the force constants", "known_error": "In our test of r²SCAN near 300 K on 44 crystals that are bonded in three dimensions, it lay typically 13% above single crystals' measured values and 50% above polycrystals', and one in ten was off by a factor of 2."}, "notes": ["The crystal is taken as perfectly ordered, and any mixing of its elements on one kind of site, as in a solid solution, would usually lower the conductivity, and greatly if their masses differ widely.", "The conductivity is a mean over directions, for the perfect lattice as it is at 0 K, whether or not that survives to this temperature.", "The force constants were fitted to the forces in 42 randomly displaced supercells, with Born charges found by perturbation theory with r²SCAN.", "The strongest bonds set the cubic forces' share, which says little of a loosely held atom.", "The carriers' medians are weighted by the heat that each mode carries, and that of the free path needn't be the product of the other two. These medians follow whichever modes still carry the heat, so more scattering can raise them.", "Branches are counted from the lowest at each wavevector.", "The phonons' mesh has 729 wavevectors, and a listed mode's share of the heat is that of all its equivalent wavevectors together. The modes nearest Γ also stand for the longer waves that the mesh misses, so their shares, and those of the lowest frequencies, depend on the mesh.", "Tunnelling between branches is in the conductivity, and is left out of the shares of the heat and of the medians.", "An element's sites are numbered in the order in which the structure lists them.", "Wavevectors q are in the reciprocal axes of the conventional cell.", "The remaining notes are on the crystal's structure and ground state.", "The gap in r²SCAN is typically 20 to 30% too narrow, by our tests."], "values": {"conductivity_W_per_m_K": 3.0, "isotopically_pure_conductivity_W_per_m_K": 3.0, "conductivity_in_100_nm_grains_W_per_m_K": 2.3, "frequency_below_which_heat_is_carried_in_100_nm_grains_cm-1": {"50%": 82, "90%": 208}, "percent_of_heat_by_the_lowest_three_branches_in_100_nm_grains": 58, "lattice_thermal_diffusivity_mm2_per_s": 1.8, "isochoric_heat_capacity_MJ_per_m3_K": 1.68, "heat_carriers": {"median_free_path_nm": 17, "median_speed_km_per_s": 3.1, "median_lifetime_ps": 4.9, "percent_of_heat_capacity_that_carries_half_the_heat": 1.2}, "frequency_below_which_heat_is_carried_cm-1": {"50%": 66, "90%": 184}, "percent_of_heat_by_frequency_cm-1": {"0 to 25": 13, "25 to 50": 26, "50 to 75": 18, "75 to 100": 12, "100 to 125": 6, "125 to 150": 8, "150 to 175": 5, "175 to 200": 4, "200 to 225": 3, "225 to 250": 2, "over 250": 4}, "percent_of_heat_by_branch": {"1": 29, "2": 18, "3": 22, "4": 2, "5": 2, "6": 1, "7 to 45": 26}, "modes_that_carry_the_most_heat": [{"branch": 3, "at": "q = (1/9, 1/9, 1/9)", "equivalent_wavevectors": 8, "frequency_cm-1": 34, "speed_km_per_s": 5.9, "lifetime_ps": 28, "percent_of_heat": 8.8}, {"branch": 1, "at": "q = (2/9, 0, 0)", "equivalent_wavevectors": 6, "frequency_cm-1": 22, "speed_km_per_s": 3.3, "lifetime_ps": 73, "percent_of_heat": 5.0}, {"branch": 2, "at": "q = (2/9, 0, 0)", "equivalent_wavevectors": 6, "frequency_cm-1": 22, "speed_km_per_s": 3.3, "lifetime_ps": 73, "percent_of_heat": 5.0}, {"branch": 1, "at": "q = (2/9, 2/9, 0)", "equivalent_wavevectors": 12, "frequency_cm-1": 32, "speed_km_per_s": 3.4, "lifetime_ps": 39, "percent_of_heat": 4.7}, {"branch": 1, "at": "q = (4/9, 2/9, 0)", "equivalent_wavevectors": 24, "frequency_cm-1": 49, "speed_km_per_s": 3.2, "lifetime_ps": 16, "percent_of_heat": 2.7}, {"branch": 1, "at": "q = (1/3, 1/9, 1/9)", "equivalent_wavevectors": 24, "frequency_cm-1": 38, "speed_km_per_s": 3.4, "lifetime_ps": 10, "percent_of_heat": 2.2}, {"branch": 3, "at": "q = (1/3, 1/9, 1/9)", "equivalent_wavevectors": 24, "frequency_cm-1": 66, "speed_km_per_s": 5.4, "lifetime_ps": 3.7, "percent_of_heat": 2.0}, {"branch": 3, "at": "q = (2/9, 2/9, 0)", "equivalent_wavevectors": 12, "frequency_cm-1": 55, "speed_km_per_s": 5.6, "lifetime_ps": 6.0, "percent_of_heat": 2.0}], "heat_capacity_weighted_anharmonic_linewidth_percent_of_frequency": 2.4, "cubic_forces_at_classical_thermal_displacements_percent_of_harmonic": 25, "four_phonon_percent_of_heat_carrying_phonons_scattering": 11, "tunnelling_percent_of_conductivity": 15}, "structure": {"cell": {"a": 11.311}, "sites": [["Ca", "24d", 0, 0.25, 0.25], ["Zr", "4a", 0, 0, 0], ["S", "8c", 0.25, 0.25, 0.25], ["S", "24e", 0.2299, 0, 0]], "relaxed_in": "r²SCAN", "starting_structure": "a calculated one, made by putting other elements into a structure from the Materials Project or the Crystallography Open Database and relaxing it with the learned potential PET-OMat"}, "ground_state": {"method": "r²SCAN", "program": "dft", "energy_above_hull_meV_per_atom": 0, "magnetic_order": "none"}, "notes_on_the_results": {"notes": ["The conductivity would be 14% higher without four-phonon scattering, and unchanged in the relaxation-time approximation.", "Our own correction for the longest sound waves, which phono3py's mesh samples poorly, gives 10% of the conductivity.", "The grains' walls are taken to scatter every phonon. The conductivity in grains includes 0.45 W/(m K) of tunnelling, which was calculated again with the walls' scattering added to the modes' widths.", "Tunnelling isn't calculated again for the mean values without four-phonon scattering and with one isotope of each element, but is held at 0.45 W/(m K).", "By the fitted force constants, the lowest optical mode at Γ is 108 cm⁻¹, with 70% of its kinetic energy on Ca and 30% on S (30% on S2); and the lowest mode of the waves that double the cell, at L, is 76 cm⁻¹, moving the atoms mostly across the wavevector, with 43% of its kinetic energy on Zr, 35% on S (32% on S2) and 22% on Ca. A mode can be low because its atoms are heavy, so these shares needn't show which atom is held most loosely.", "A separate calculation of its harmonic spectrum, by frozen waves, found no imaginary mode at its own wavevectors."]}, "run_times": {"this_property": ["Drawing of randomly displaced supercells: 2 s on 4 vCPUs (Intel Xeon).", "r²SCAN single point, 26 runs: from 12 s (45 atoms, 4 k-points) to 59 s (45 atoms, 18 k-points) on 4 vCPUs, summing to 13 min.", "r²SCAN single point, 17 runs: from 9 s (45 atoms, 2×2×2 k-mesh) to 51 s (75 atoms, 12 k-points) on 16 vCPUs, summing to 5.7 min.", "r²SCAN single point, 3 runs (75 atoms): from 3 s to 3 s (both of those: 2×2×2 k-mesh) on one H100 GPU, summing to 9 s.", "r²SCAN DFPT permittivity and Born charges with their ground state (15 atoms, 4×4×4 k-mesh, further k-points of its own for the field's response): 27 s on 4 vCPUs (Intel Xeon Platinum 8488C).", "phono3py and FourPhonon, phonon Boltzmann transport with three-phonon scattering and randomly sampled four-phonon processes, after a fit of force constants to given forces (15 atoms, 729 three-phonon q-points): 1.8 min on 16 vCPUs (AMD EPYC).", "Together these used 2.9 vCPU-hours and 9 s of an H100."]}}